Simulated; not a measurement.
{"formula": "Ti3MoAl", "space_group": "Cmcm", "property": "optical response and colour of a metal", "method": {"name": "r²SCAN", "program": "dft", "known_error": "In our tests on 21 metals, its reflectance near 633 nm missed the measured one by 4 percentage points in the median, but by 19 to 28 in copper, TiN and AuAl₂, and in an earlier test by 38 in VN."}, "notes": ["The spectrum is that of independent particles, without local fields or spin–orbit coupling. The free electrons' damping isn't calculated, but taken as 0.1 eV. The transitions between bands are smeared by 0.1 eV, and their lifetimes, which would smooth peaks and dips, are left out.", "A reflectance is a flat surface's at normal incidence, and the colour is that of its mirror reflection in daylight. They and ε are means over polarisations. The film is free-standing and has that mean ε, and the sunlight is AM1.5G. The sphere is far smaller than the wavelength, and a value for a range is a mean over photon energy. The dip is the lowest clear local minimum from 390 to 750 nm, and its place is only rough.", "The lowest plasmon is taken as the first energy at which ε₁ rises through zero with an ε₂ under 2, or under 5 if that zero is sharp. The strongest peak of energy loss can lie far higher. Over 8 eV ε₁ often grazes zero, so the plasmon can be many eV wide, and another zero could have counted. Its energy hasn't been tested against measurement."], "structure": {"cell": {"a": 4.386, "b": 16.717, "c": 4.406}, "sites": [["Ti", "4c", 0, 0.0543, 0.25], ["Ti", "4c", 0, 0.2496, 0.25], ["Ti", "4c", 0, 0.4458, 0.25], ["Mo", "4c", 0, 0.6543, 0.25], ["Al", "4c", 0, 0.846, 0.25]], "relaxed_in": "r²SCAN", "starting_structure": "a calculated one from the Alexandria database"}, "values": {"unscreened_plasma_energy_of_free_electrons_eV": 2.49, "least_unscreened_plasma_energy_over_polarisations_eV": 2.26, "polarisation_of_plasmon_and_onset": "along a", "lowest_plasmon_eV": 17.7, "interband_onset_eV": null, "reflectance_percent": {"450 nm": 52, "550 nm": 58, "633 nm": 60, "650 nm": 61}, "permittivity_at_633_nm": {"ε1": -2.0, "ε2": 28}, "dip_in_reflectance": {"wavelength_nm": 450, "reflectance_percent": 52}, "interband_ε2": {"0.5 eV": 79, "0.75 eV": 60, "1 eV": 47, "1.25 eV": 41, "1.5 eV": 38, "2 eV": 27, "3 eV": 20, "5 eV": 8.3}, "plasmonic_quality_−ε1/ε2_at_633_nm": 0.07, "colour_CIELAB": {"L*": 81, "a*": -1, "b*": 5, "C*": 5}, "sunlight_absorbed_by_an_opaque_piece_percent": 39, "daylight_through_a_10_nm_film_percent": 18, "width_of_hyperbolic_range_eV": 0.0, "absorption_of_a_small_sphere_in_water_um2_per_um3": {"400 to 700 nm": 12, "700 to 1350 nm": 3.5}, "mean_interband_ε2_from_800_to_2500_nm": 51}, "ground_state": {"method": "r²SCAN", "program": "dft", "energy_above_hull_meV_per_atom": 24, "magnetic_order": "none"}, "notes_on_the_results": {"notes": ["The free electrons' plasma energy is 2.49 eV (2.7 along a, 2.3 along b and 2.5 along c). The plasmon is given for light polarised along a, where the crystal conducts best. That polarisation's ε₁ first rises through zero at 0.30 eV, but with an ε₂ of 96 that is too damped to count as a plasmon. The lowest zero that is sharp, or has little loss, is the plasmon at 17.70 eV.", "For light polarised along a, the ε₂ of the transitions between bands is already over 1 at 0.3 eV, the lowest energy that is looked at, so no onset is given. A clear window, in which it stays under 1 just above the plasmon, is looked for only where the plasmon lies under 5 eV.", "At 633 nm, by axis, ε is 2.4 + 29i along a, −3.4 + 25i along b and −5.0 + 28i along c. Depending on the polarisation, it reflects 58% along a, 60% along b and 62% along c, a contrast of 4 points.", "The absorption of a small sphere of it in water has no strong, clear peak between 0.5 and 5 eV, but rises to 58 μm² per μm³ by 5 eV. The sphere's plasmon needs ε₁ near −3.5 and a small ε₂.", "From 2.80 eV to 3.50 eV, ε₁ is negative for one polarisation and positive for another, and that is the widest of several such stretches. But to count as hyperbolic it has to be larger in size than ε₂ in both, and no such range is 0.05 eV wide. Within that stretch it comes nearest at 3.36 eV, where ε is −3.4 + 18i along a, 2.1 + 18i along b and −1.8 + 19i along c."]}, "run_times": {"this_property": ["r²SCAN single point with independent-particle optics (10 atoms, 384 k-points, 192-point k-mesh for the optics, 143 bands, k·p interpolation between the k-points): 86 s on 4 vCPUs (AMD EPYC)."]}}